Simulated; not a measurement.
{"material": "amorphous SiO₂/largely crystalline HfO₂ with an oxide layer of 75% Tb and 25% Y", "family": "dipole layers between amorphous silica and largely crystalline hafnia", "design": {"dopant": "Tb", "codopant": "Y", "share": 25}, "added_cations_1e14_per_cm2": {"Tb": 5.44, "Y": 1.81}, "method": "Learned potentials made this structure. NEP89 quenched the two films, and PET-MAD relaxed them, and then, with every mass set to 25 u, melted the middle of the stack at 5000 K, held it at 3200 K for 4.5 ps, cooled it to 1400 K in 9 ps and then to 100 K, and relaxed it. r²SCAN in our DFT code at 500 eV (PAW, Γ point, dipole correction) then relaxed it for up to 12 steps, towards 0.12 eV/Å. Atoms tagged 0 stayed where the potentials put them, and those tagged 2 moved as one body. The undoped stacks' and crystalline oxides' values were calculated beforehand in our DFT code, with the same PAW files. A threshold shift is the vacuum step of a blank, which is the same stack with a layer of HfO₂, less this stack's. The learned potential is poor for open 4f shells, so it melted Y in place of Tb, and only the DFT relaxation tells the two apart. There Tb is trivalent, with its 4f electrons held in the core, so their levels are left out of the gap.", "check_against_measurements": "This method missed its check: for six elements, differences between mean shifts were 0.32 V off, where 0.25 was allowed and predicting no change gives 0.44. That supports a large change's direction, and not its size. The other quantities are unchecked. No measured shift was compared for Tb. Measured with Y alone, in other stacks: −0.14 V for 0.1 nm of its oxide, and −0.22 V for 0.7 nm (Zheng et al., IEEE Transactions on Electron Devices, 2022).", "limits": "There is no silicon channel, gate metal or fixed charge, and the layer was put at the interface by hand. The potentials have no explicit long-range electrostatics. PET-MAD's energies favour large dipoles more than r²SCAN's do, so it probably exaggerates differences between layers. The slab's free faces can set its gap. The melt's height is fixed by an assumed volume for each oxide, which the added thickness mostly repeats.", "note": "This is one small glass. Its step scatters from glass to glass by 0.6 to 1.2 V, depending on the layer, so only the mean of many is a prediction. A state's shares are as our DFT code divides it among the atoms, and another division would give other shares.", "caution": "Some of these results are doubtful; see the notes after them.", "zero_of_the_shifts": "The blank only adds HfO₂ to HfO₂, which should shift nothing, yet its vacuum step lies 0.26 ± 0.05 V from that of the stack with no layer, for an unknown cause. So the zero of these shifts is unsure by about that much, and those from the blank were mostly more negative than the measured ones.", "threshold_shift_of_all_cells_V": {"mean": -0.45, "standard_error": 0.07, "cells": 126, "mean_from_the_stack_with_no_layer": -0.193}, "r2SCAN": {"vacuum_step_hafnia_less_silica_eV": -2.122, "slab_gap_eV": 3.511, "highest_filled_state_shares": {"O": 0.95, "Si": 0.04, "Hf": 0.0, "Tb": 0.01, "Y": 0.0}, "lowest_empty_state_shares": {"O": 0.39, "Si": 0.0, "Hf": 0.61, "Tb": 0.0, "Y": 0.0}, "threshold_shift_V": 1.388, "largest_force_left_eV_per_angstrom": 0.098, "dopants": {"Tb": {"effective_coordination_number": 5.28, "oxygen_bond_angstrom": 2.257, "share_of_its_oxygens_on_Si": 0.68, "share_of_its_oxygens_on_Hf": 0.32}, "Y": {"effective_coordination_number": 4.73, "oxygen_bond_angstrom": 2.247, "share_of_its_oxygens_on_Si": 0.78, "share_of_its_oxygens_on_Hf": 0.11}}, "Si_O_Si_bridges": 39, "oxygens_on_one_Si": 18, "O_O_bonds": 0}, "structure_from_the_learned_potentials": {"cell_angstrom": [10.5, 10.5, 29.0], "elements": "O O Si O O O O O O O Si O O O Si Si O O Si Si O O Si Si O O Si O Si Si O Si Si Si Si Si O Si Si O Si O Si O O O O O Si O O O O O O Si O O O O O O O Si O O Si O O O O O O Hf Hf Hf O O O Hf O O O O O Hf O O O Hf Hf Hf O O O Hf O O O O O Hf O O O O O O O Hf O O O O Hf O Hf O O Hf Hf O O O Hf O O O O O Hf O Hf Hf Hf Hf O Hf O O O Hf O Hf O Tb O Tb O Y Y Tb Tb Tb Tb O O O O O O O O O", "tags": "10100010110100101111011010000011100011111111101011110000100000100001011122112221211122111112122221211212212122121111121221112222222111121112222111111111111111111111", "positions_angstrom": [[8.325, 8.628, 10.071], [10.096, 2.97, 6.057], [0.002, 2.802, 9.634], [10.276, 7.886, 8.18], [8.275, 9.634, 7.536], [0.673, 5.413, 7.298], [0.485, 3.944, 10.694], [6.567, 9.819, 5.392], [0.931, 6.42, 9.747], [9.776, 1.63, 10.461], [7.968, 6.648, 6.406], [7.451, 9.519, 14.448], [10.433, 0.871, 7.601], [6.603, 4.826, 8.398], [6.012, 9.243, 13.61], [10.237, 1.318, 6.046], [1.656, 3.398, 15.506], [8.978, 0.272, 16.297], [8.162, 0.474, 14.891], [1.525, 5.166, 10.572], [8.426, 7.992, 5.55], [3.309, 2.754, 11.161], [3.214, 3.651, 15.139], [3.906, 7.888, 7.956], [2.506, 8.402, 11.659], [9.047, 0.356, 5.422], [1.273, 0.52, 8.432], [5.052, 3.951, 6.576], [8.095, 9.594, 5.924], [8.754, 8.41, 8.488], [5.167, 4.341, 10.398], [2.966, 9.336, 10.401], [3.886, 3.48, 9.894], [2.573, 0.771, 5.892], [4.541, 2.48, 7.027], [5.128, 10.182, 6.057], [3.835, 0.021, 10.902], [8.728, 5.333, 15.314], [7.285, 7.869, 11.14], [6.455, 8.971, 12.042], [6.469, 5.18, 10.014], [5.18, 8.063, 14.342], [1.438, 7.493, 12.482], [2.777, 4.691, 9.637], [7.421, 6.054, 15.928], [2.347, 10.496, 7.328], [3.311, 5.171, 14.647], [4.578, 6.407, 7.807], [7.567, 5.447, 12.628], [8.648, 4.904, 13.728], [6.362, 6.816, 10.299], [7.597, 4.731, 11.132], [7.896, 7.128, 7.975], [5.435, 1.147, 6.739], [3.135, 2.264, 6.231], [9.962, 4.317, 7.019], [4.999, 10.497, 13.867], [4.354, 2.448, 8.633], [2.32, 7.533, 7.717], [6.473, 6.124, 6.048], [8.878, 5.3, 6.296], [1.109, 0.936, 5.212], [3.903, 8.452, 9.441], [0.96, 6.769, 8.192], [9.624, 3.639, 8.466], [4.681, 8.892, 6.942], [5.628, 5.337, 7.199], [1.396, 2.046, 9.065], [3.78, 10.468, 5.133], [8.076, 7.004, 12.28], [0.08, 8.451, 12.431], [1.486, 9.967, 9.724], [5.894, 5.53, 21.857], [7.149, 2.028, 23.438], [9.087, 3.734, 18.158], [6.163, 1.82, 19.731], [8.618, 5.532, 22.043], [5.895, 2.029, 21.856], [5.857, 0.279, 23.813], [3.497, 7.344, 18.409], [5.856, 7.285, 23.812], [3.471, 0.306, 16.349], [5.123, 1.626, 18.069], [9.18, 4.021, 16.179], [0.602, 3.781, 23.804], [9.734, 7.28, 22.331], [2.039, 0.268, 19.954], [2.029, 7.227, 19.889], [5.065, 3.73, 20.022], [3.588, 3.841, 18.468], [8.828, 0.178, 18.422], [7.152, 9.027, 23.438], [7.342, 0.183, 19.912], [3.37, 2.031, 22.052], [5.898, 9.025, 21.855], [9.732, 3.78, 22.33], [0.603, 0.28, 23.805], [7.719, 5.164, 18.756], [8.619, 9.029, 22.044], [4.86, 5.672, 18.193], [7.599, 8.936, 18.149], [4.482, 7.283, 22.342], [0.989, 9.658, 15.485], [8.299, 7.278, 23.861], [3.044, 3.78, 23.864], [7.291, 7.302, 20.022], [5.856, 3.783, 23.813], [2.283, 9.032, 18.171], [8.297, 3.78, 23.857], [1.894, 9.029, 23.438], [10.045, 3.765, 20.072], [0.602, 7.28, 23.805], [4.776, 0.256, 20.195], [10.313, 1.944, 18.046], [6.071, 5.657, 19.767], [7.756, 2.252, 18.544], [1.009, 2.036, 19.714], [0.645, 5.524, 21.848], [4.755, 7.296, 20.197], [1.896, 5.528, 23.437], [7.151, 5.53, 23.438], [10.177, 5.683, 18.128], [4.804, 8.987, 18.22], [10.038, 8.921, 18.27], [9.733, 0.281, 22.332], [3.367, 9.033, 22.052], [3.043, 0.281, 23.867], [3.368, 5.532, 22.051], [0.642, 2.028, 21.85], [8.299, 0.279, 23.86], [4.483, 0.281, 22.343], [10.019, 0.295, 20.128], [8.757, 7.225, 18.616], [0.93, 9.028, 19.721], [6.166, 9.007, 19.693], [4.484, 3.783, 22.341], [1.686, 7.481, 14.102], [3.49, 0.21, 18.421], [2.137, 3.841, 20.01], [0.644, 9.026, 21.85], [8.615, 2.029, 22.044], [1.896, 2.03, 23.436], [3.042, 7.28, 23.865], [0.939, 5.506, 19.72], [6.135, 5.441, 13.332], [5.33, 6.084, 15.19], [2.307, 5.41, 18.016], [0.663, 1.244, 15.342], [1.595, 5.924, 12.034], [9.97, 8.52, 14.575], [0.042, 0.231, 11.869], [3.111, 9.023, 15.155], [1.558, 5.852, 15.836], [3.568, 1.289, 12.545], [5.181, 1.571, 15.802], [9.443, 0.517, 13.852], [3.987, 2.572, 14.263], [2.549, 2.092, 18.296], [4.18, 3.6, 16.497], [7.141, 1.66, 14.982], [9.948, 6.471, 15.392], [1.55, 0.875, 13.266], [3.328, 7.241, 16.365], [9.98, 7.236, 20.219]]}, "structure_after_r2SCAN": {"cell_angstrom": [10.5, 10.5, 29.0], "elements": "O O Si O O O O O O O Si O O O Si Si O O Si Si O O Si Si O O Si O Si Si O Si Si Si Si Si O Si Si O Si O Si O O O O O Si O O O O O O Si O O O O O O O Si O O Si O O O O O O Hf Hf Hf O O O Hf O O O O O Hf O O O Hf Hf Hf O O O Hf O O O O O Hf O O O O O O O Hf O O O O Hf O Hf O O Hf Hf O O O Hf O O O O O Hf O Hf Hf Hf Hf O Hf O O O Hf O Hf O Tb O Tb O Y Y Tb Tb Tb Tb O O O O O O O O O", "tags": "10100010110100101111011010000011100011111111101011110000100000100001011122112221211122111112122221211212212122121111121221112222222111121112222111111111111111111111", "positions_angstrom": [[8.419, 8.616, 10.076], [10.096, 2.97, 6.057], [0.004, 2.815, 9.64], [10.276, 7.886, 8.18], [8.275, 9.634, 7.536], [0.673, 5.413, 7.298], [0.554, 3.961, 10.67], [6.567, 9.819, 5.392], [0.979, 6.409, 9.745], [9.722, 1.65, 10.418], [7.968, 6.648, 6.406], [7.437, 9.416, 14.402], [10.433, 0.871, 7.601], [6.603, 4.826, 8.398], [6.111, 9.079, 13.46], [10.237, 1.318, 6.046], [1.985, 3.27, 15.336], [9.32, -0.083, 15.997], [8.359, 0.234, 14.695], [1.63, 5.153, 10.53], [8.426, 7.992, 5.55], [3.368, 2.781, 11.188], [3.509, 3.504, 14.825], [3.906, 7.888, 7.956], [2.606, 8.577, 11.732], [9.047, 0.356, 5.422], [1.273, 0.52, 8.432], [5.052, 3.951, 6.576], [8.095, 9.594, 5.924], [8.754, 8.41, 8.488], [5.274, 4.276, 10.436], [2.963, 9.325, 10.301], [3.964, 3.47, 9.91], [2.573, 0.771, 5.892], [4.541, 2.48, 7.027], [5.128, 10.182, 6.057], [3.817, 0.112, 10.46], [9.084, 5.182, 15.136], [7.384, 7.785, 11.088], [6.567, 8.928, 11.906], [6.554, 5.12, 10.003], [5.393, 7.804, 14.122], [1.608, 7.469, 12.466], [2.872, 4.68, 9.598], [7.728, 5.702, 15.805], [2.347, 10.496, 7.328], [3.556, 5.012, 14.334], [4.578, 6.407, 7.807], [7.848, 5.323, 12.504], [9.072, 4.892, 13.52], [6.435, 6.752, 10.279], [7.804, 4.675, 10.981], [7.896, 7.128, 7.975], [5.435, 1.147, 6.739], [3.135, 2.264, 6.231], [9.962, 4.317, 7.019], [5.038, 10.286, 13.634], [4.354, 2.448, 8.633], [2.32, 7.533, 7.717], [6.473, 6.124, 6.048], [8.878, 5.3, 6.296], [1.109, 0.936, 5.212], [3.879, 8.292, 9.493], [0.96, 6.769, 8.192], [9.624, 3.639, 8.466], [4.681, 8.892, 6.942], [5.628, 5.337, 7.199], [1.398, 2.018, 9.101], [3.78, 10.468, 5.133], [8.174, 6.93, 12.216], [0.198, 8.297, 12.46], [1.424, 9.881, 9.673], [6.606, 5.159, 21.502], [7.861, 1.657, 23.083], [9.722, 3.377, 17.81], [6.804, 1.515, 19.389], [9.33, 5.161, 21.688], [6.607, 1.658, 21.501], [6.569, -0.092, 23.458], [4.124, 6.975, 18.135], [6.568, 6.914, 23.457], [4.289, -0.084, 16.214], [5.625, 1.606, 17.803], [9.684, 3.804, 15.835], [1.314, 3.41, 23.449], [10.446, 6.91, 21.976], [2.673, -0.085, 19.662], [2.676, 6.897, 19.586], [5.726, 3.406, 19.746], [4.243, 3.42, 18.156], [9.431, -0.166, 18.091], [7.863, 8.656, 23.083], [7.97, -0.166, 19.532], [4.082, 1.66, 21.697], [6.61, 8.655, 21.5], [10.444, 3.41, 21.975], [1.315, -0.091, 23.45], [8.407, 4.771, 18.453], [9.331, 8.659, 21.689], [5.505, 5.327, 17.843], [8.257, 8.564, 17.794], [5.194, 6.912, 21.987], [1.495, 9.878, 15.187], [9.011, 6.908, 23.506], [3.756, 3.41, 23.509], [7.966, 6.922, 19.613], [6.568, 3.412, 23.458], [2.916, 8.716, 17.839], [9.009, 3.41, 23.502], [2.606, 8.658, 23.083], [10.723, 3.392, 19.714], [1.314, 6.91, 23.45], [5.468, -0.071, 19.839], [10.889, 1.587, 17.648], [6.735, 5.291, 19.402], [8.39, 1.907, 18.228], [1.633, 1.667, 19.336], [1.357, 5.154, 21.493], [5.44, 6.914, 19.88], [2.608, 5.157, 23.082], [7.863, 5.16, 23.083], [10.893, 5.278, 17.764], [5.438, 8.606, 17.942], [10.698, 8.559, 17.83], [10.444, -0.09, 21.977], [4.079, 8.662, 21.697], [3.755, -0.09, 23.512], [4.08, 5.161, 21.696], [1.354, 1.658, 21.495], [9.01, -0.092, 23.504], [5.195, -0.09, 21.988], [10.671, -0.082, 19.763], [9.421, 6.85, 18.188], [1.553, 8.673, 19.349], [6.848, 8.622, 19.336], [5.196, 3.412, 21.986], [1.88, 7.39, 14.095], [4.141, -0.126, 18.177], [2.816, 3.435, 19.7], [1.356, 8.655, 21.495], [9.327, 1.659, 21.689], [2.608, 1.659, 23.081], [3.754, 6.91, 23.51], [1.627, 5.124, 19.388], [6.471, 5.095, 13.261], [5.616, 5.807, 15.074], [2.962, 5.054, 17.781], [0.746, 1.36, 14.912], [1.844, 5.94, 11.963], [10.407, 8.548, 14.664], [-0.028, 0.053, 11.601], [3.486, 8.817, 15.054], [1.864, 5.619, 15.734], [3.519, 1.076, 12.312], [5.534, 1.455, 15.432], [9.548, 0.179, 13.595], [4.155, 2.337, 13.974], [3.108, 1.721, 17.928], [4.595, 3.466, 16.105], [7.583, 1.587, 14.848], [10.17, 6.424, 15.473], [1.422, 1.0, 12.842], [3.75, 6.913, 16.148], [10.641, 6.883, 19.824]]}, "notes_on_the_results": {"known_limit": "Where our DFT code holds a lanthanide's 4f shell in the core, it uses pslibrary's PAW files with an added f projector. That projector was set by agreement with VASP, so a repeat in VASP isn't wholly independent. "}, "run_times": ["melt and quench of 2 cells with the learned potential PET-MAD, 64 runs (164 atoms): 2,499 to 4,549 s each on 4 vCPUs (AMD EPYC, Intel Xeon).", "r²SCAN relaxation in our DFT code, 127 runs (164 atoms): 147 to 1,082 s each on 16 vCPUs (AMD EPYC, Intel Xeon).", "HSE06 single point in our DFT code, 4 runs (164 atoms): 562 to 1,181 s each on 16 vCPUs (AMD EPYC, Intel Xeon)."]}